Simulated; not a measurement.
{"material": "amorphous SiO₂/largely crystalline HfO₂ with an oxide layer of 50% P and 50% Yb, at 3.6×10¹⁴ cations/cm²", "family": "thinner and thicker dipole layers between amorphous silica and largely crystalline hafnia", "design": {"dopant": "P", "codopant": "Yb", "share": 50, "cations": 4}, "added_cations_1e14_per_cm2": {"P": 1.81, "Yb": 1.81}, "method": "Learned potentials made this structure. NEP89 quenched the two films, and PET-MAD relaxed them, and then, with every mass set to 25 u, melted the middle of the stack at 5000 K, held it at 3200 K for 4.5 ps, cooled it to 1400 K in 9 ps and then to 100 K, and relaxed it. r²SCAN in VASP at 420 eV (PAW, Γ point, dipole correction) then relaxed it for up to 12 steps, towards 0.12 eV/Å. Atoms tagged 0 stayed where the potentials put them, and those tagged 2 moved as one body. A threshold shift is the vacuum step of a blank, which is the same stack with a layer of HfO₂, less this stack's. The learned potential is poor for open 4f shells, so it melted Lu in place of Yb, and only the DFT relaxation tells the two apart. There Yb is trivalent, with its 4f electrons held in the core, so their levels are left out of the gap. In trials with P alone, at eight cations a cell, no chain of bonds joined the silica to the hafnia in 3 of 16 cells. The shift of such a cell is that of two separate faces with the oxide between them, and not of a bonded gate stack. Our DFT code has no PAW file of Eu, Gd or Yb with 4f in the core, so VASP calculated these cells. The undoped ones are our DFT code's. The blank's layer has as many cations as this one. What HSE06 adds to the blank is taken from a blank with eight. No cell was tested for whether bonds still join the silica to the hafnia.", "check_against_measurements": "At this dose the method failed its check. With La, Al and Y, mean shifts from the blank were 0.165 V off, where predicting no shift gives 0.166, though the three came out in the measured order. From the stack with no layer, which wasn't the check's zero, they were 0.05 V off. The measured values were interpolated or scaled from other doses, and the other elements and quantities are unchecked at this one. No measured shift was compared for P. No measured shift was compared for Yb.", "limits": "There is no silicon channel, gate metal or fixed charge, and the layer was put at the interface by hand. The potentials have no explicit long-range electrostatics. PET-MAD's energies favour large dipoles more than r²SCAN's do, so it probably exaggerates differences between layers. The slab's free faces can set its gap. The melt's height is fixed by an assumed volume for each oxide, which the added thickness mostly repeats.", "note": "This is one small glass. Its step scatters from glass to glass by 0.6 to 1.2 V, depending on the layer, so only the mean of many is a prediction. A state's shares are of its weight inside VASP's PAW spheres, and another division would give other shares.", "zero_of_the_shifts": "The blank only adds HfO₂ to HfO₂, which should shift nothing, yet its vacuum step lies 0.21 ± 0.05 V from that of the stack with no layer, for an unknown cause. So the zero of these shifts is unsure by about that much, and those from the blank were mostly more negative than the measured ones. This layer's mean shift is negative from the blank and positive from the stack with no layer, so the calculation doesn't show which way it moves a threshold.", "threshold_shift_of_all_cells_V": {"mean": -0.205, "standard_error": 0.078, "cells": 126, "mean_from_the_stack_with_no_layer": 0.014}, "r2SCAN": {"vacuum_step_hafnia_less_silica_eV": -2.079, "slab_gap_eV": 3.902, "highest_filled_state_shares": {"O": 0.94, "Si": 0.01, "Hf": 0.01, "P": 0.0, "Yb": 0.04}, "lowest_empty_state_shares": {"O": 0.15, "Si": 0.0, "Hf": 0.85, "P": 0.0, "Yb": 0.0}, "threshold_shift_V": 0.211, "largest_force_left_eV_per_angstrom": 0.072, "dopants": {"P": {"effective_coordination_number": 3.9, "oxygen_bond_angstrom": 1.533, "share_of_its_oxygens_on_Si": 0.38, "share_of_its_oxygens_on_Hf": 0.5}, "Yb": {"effective_coordination_number": 4.28, "oxygen_bond_angstrom": 2.133, "share_of_its_oxygens_on_Si": 0.38, "share_of_its_oxygens_on_Hf": 0.5}}, "Si_O_Si_bridges": 43, "oxygens_on_one_Si": 10, "O_O_bonds": 0}, "structure_from_the_learned_potentials": {"cell_angstrom": [10.5, 10.5, 28.0], "elements": "O O O O Si O O Si Si Si O O Si O O O O Si Si O O O O O Si Si O Si O O O O O Si Si Si O Si Si Si Si O O O O O O Si O O O O O O O O O O Si Si Si O O Si O O Si O O O Si O O O Hf O O Hf O O O Hf O O Hf O Hf Hf O O O O Hf Hf Hf O O O Hf Hf O O O O O O O Hf Hf Hf Hf O O Hf Hf O O O O Hf O O Hf Hf O Hf O Hf O O O Hf O O O O O O Hf O O O O O P O O O O P O O Yb O O Yb", "tags": "010010111110011101101110100110101000000001110010011010100001000001101110212112121222212221121112211222222211111112221111121121121212121222221211111111111111", "positions_angstrom": [[6.782, 2.084, 7.45], [2.278, 8.174, 14.891], [2.41, 1.189, 8.247], [6.141, 0.869, 5.21], [3.391, 9.392, 15.13], [6.708, 7.78, 6.478], [4.824, 7.734, 11.848], [10.379, 1.926, 10.99], [10.129, 4.884, 9.728], [5.507, 8.871, 12.847], [4.15, 3.78, 10.113], [4.824, 8.987, 5.331], [7.979, 6.825, 6.896], [3.691, 3.823, 12.767], [4.7, 6.264, 9.625], [0.526, 5.755, 10.791], [10.348, 5.186, 8.132], [2.404, 0.501, 9.737], [8.398, 7.088, 9.786], [9.706, 1.882, 7.852], [1.339, 1.267, 10.705], [1.001, 7.603, 12.651], [8.612, 5.468, 9.914], [5.014, 4.557, 7.647], [5.278, 0.92, 11.096], [10.426, 5.354, 6.516], [1.465, 5.712, 6.064], [9.451, 2.2, 14.093], [2.085, 9.446, 9.329], [2.702, 5.34, 8.342], [10.282, 3.359, 10.228], [10.083, 3.88, 5.96], [9.962, 2.001, 12.556], [9.359, 0.531, 8.686], [7.016, 2.098, 5.837], [4.957, 0.007, 5.938], [5.346, 5.989, 5.388], [6.513, 0.741, 8.307], [1.21, 9.049, 7.97], [5.143, 7.518, 5.998], [9.977, 2.309, 6.306], [6.934, 7.318, 10.434], [9.141, 6.216, 12.744], [10.077, 3.458, 14.807], [9.336, 6.486, 6.021], [7.905, 10.429, 8.325], [3.774, 0.612, 10.582], [2.366, 6.455, 7.215], [0.948, 1.643, 5.971], [5.84, 10.214, 11.988], [6.166, 1.122, 9.787], [7.331, 5.355, 7.086], [9.529, 7.836, 10.698], [8.602, 1.874, 5.497], [5.768, 5.185, 11.77], [1.222, 7.476, 7.76], [6.362, 3.542, 5.437], [3.753, 7.246, 6.861], [2.174, 0.802, 6.651], [5.55, 6.644, 10.918], [5.979, 4.816, 6.366], [10.334, 9.829, 8.245], [5.356, 10.391, 7.536], [4.13, 4.898, 8.963], [1.809, 9.721, 6.623], [4.343, 9.362, 13.866], [4.789, 3.783, 11.624], [3.577, 0.885, 5.83], [9.351, 0.914, 10.247], [5.516, 2.355, 11.835], [10.268, 6.829, 11.794], [8.545, 7.534, 8.216], [7.631, 5.626, 20.964], [0.201, 9.633, 17.389], [2.379, 6.745, 21.26], [2.486, 6.927, 19.182], [5.565, 3.186, 15.082], [9.381, 1.493, 21.261], [5.354, 5.822, 14.9], [7.629, 8.152, 20.772], [7.472, 2.322, 16.642], [4.129, 4.161, 22.36], [4.121, 2.905, 20.777], [5.88, 8.118, 22.723], [2.379, 1.496, 21.262], [9.377, 1.663, 19.041], [5.881, 6.744, 21.255], [4.129, 9.41, 22.358], [2.382, 5.311, 22.79], [6.236, 0.766, 15.296], [9.296, 7.498, 19.052], [0.626, 8.151, 20.774], [4.164, 8.224, 18.582], [0.698, 8.005, 18.57], [2.249, 0.415, 17.326], [5.883, 5.309, 22.784], [0.628, 2.902, 20.779], [5.961, 1.931, 18.939], [9.483, 0.599, 16.953], [5.88, 1.494, 21.26], [9.38, 2.866, 22.732], [2.377, 8.118, 22.73], [5.88, 0.058, 22.787], [2.381, 0.06, 22.788], [4.129, 0.379, 20.968], [7.629, 2.902, 20.776], [4.032, 1.505, 17.252], [5.793, 0.412, 17.311], [6.128, 5.911, 16.843], [0.596, 2.95, 18.707], [4.033, 2.932, 18.665], [5.863, 7.051, 19.164], [2.253, 4.117, 18.783], [0.629, 9.407, 22.359], [7.63, 9.406, 22.357], [9.38, 0.056, 22.788], [2.755, 6.103, 13.655], [7.858, 5.533, 15.647], [4.137, 6.902, 17.085], [7.447, 8.378, 18.644], [6.978, 7.683, 16.919], [7.63, 0.377, 20.97], [3.865, 4.595, 14.557], [7.779, 3.133, 18.588], [9.379, 8.115, 22.726], [2.661, 5.587, 17.47], [2.339, 1.63, 19.149], [7.631, 4.16, 22.357], [0.719, 1.754, 17.108], [9.379, 5.309, 22.786], [5.647, 9.607, 18.817], [0.63, 4.158, 22.363], [0.794, 6.449, 17.351], [5.879, 2.869, 22.728], [2.399, 0.133, 15.37], [0.63, 0.375, 20.969], [0.632, 5.624, 20.97], [2.378, 2.869, 22.733], [9.382, 6.743, 21.257], [4.121, 8.154, 20.774], [4.526, 4.443, 17.543], [4.129, 5.628, 20.969], [4.266, 9.467, 16.578], [9.615, 4.038, 17.976], [1.63, 7.052, 13.998], [0.486, 6.49, 14.774], [9.51, 0.853, 15.015], [7.015, 4.797, 18.269], [7.75, 2.471, 14.077], [6.714, 2.221, 15.198], [7.793, 10.222, 17.643], [2.422, 9.34, 18.549], [9.902, 5.142, 15.988], [6.751, 8.174, 13.54], [2.376, 4.502, 15.844], [7.284, 6.198, 13.727]]}, "structure_after_r2SCAN": {"cell_angstrom": [10.5, 10.5, 28.0], "elements": "O O O O Si O O Si Si Si O O Si O O O O Si Si O O O O O Si Si O Si O O O O O Si Si Si O Si Si Si Si O O O O O O Si O O O O O O O O O O Si Si Si O O Si O O Si O O O Si O O O Hf O O Hf O O O Hf O O Hf O Hf Hf O O O O Hf Hf Hf O O O Hf Hf O O O O O O O Hf Hf Hf Hf O O Hf Hf O O O O Hf O O Hf Hf O Hf O Hf O O O Hf O O O O O O Hf O O O O O P O O O O P O O Yb O O Yb", "tags": "010010111110011101101110100110101000000001110010011010100001000001101110212112121222212221121112211222222211111112221111121121121212121222221211111111111111", "positions_angstrom": [[6.782, 2.084, 7.45], [2.251, 8.483, 14.698], [2.41, 1.189, 8.247], [6.141, 0.869, 5.21], [3.403, 9.647, 14.981], [6.708, 7.78, 6.478], [4.856, 7.785, 11.837], [10.401, 1.957, 10.953], [10.155, 4.906, 9.72], [5.582, 8.937, 12.789], [4.153, 3.777, 10.102], [4.824, 8.987, 5.331], [7.979, 6.825, 6.896], [3.614, 3.942, 12.72], [4.679, 6.278, 9.622], [0.557, 5.807, 10.754], [10.348, 5.186, 8.132], [2.412, 0.496, 9.735], [8.404, 7.094, 9.778], [9.706, 1.882, 7.852], [1.35, 1.268, 10.702], [1.046, 7.742, 12.513], [8.633, 5.478, 9.935], [5.014, 4.557, 7.647], [5.281, 0.959, 11.072], [10.426, 5.354, 6.516], [1.465, 5.712, 6.064], [9.413, 2.367, 14.001], [2.092, 9.441, 9.328], [2.702, 5.34, 8.342], [10.34, 3.384, 10.193], [10.083, 3.88, 5.96], [9.961, 2.106, 12.504], [9.359, 0.531, 8.686], [7.016, 2.098, 5.837], [4.957, 0.007, 5.938], [5.346, 5.989, 5.388], [6.513, 0.741, 8.307], [1.21, 9.049, 7.97], [5.143, 7.518, 5.998], [9.977, 2.309, 6.306], [6.939, 7.309, 10.431], [9.219, 6.282, 12.738], [10.016, 3.64, 14.712], [9.336, 6.486, 6.021], [7.905, 10.429, 8.325], [3.782, 0.602, 10.583], [2.366, 6.455, 7.215], [0.948, 1.643, 5.971], [5.924, 10.25, 11.9], [6.143, 1.211, 9.759], [7.331, 5.355, 7.086], [9.526, 7.878, 10.661], [8.602, 1.874, 5.497], [5.75, 5.209, 11.756], [1.222, 7.476, 7.76], [6.362, 3.542, 5.437], [3.753, 7.246, 6.861], [2.174, 0.802, 6.651], [5.536, 6.673, 10.9], [5.979, 4.816, 6.366], [10.334, 9.829, 8.245], [5.356, 10.391, 7.536], [4.13, 4.898, 8.963], [1.809, 9.721, 6.623], [4.449, 9.486, 13.813], [4.752, 3.813, 11.621], [3.577, 0.885, 5.83], [9.357, 0.941, 10.242], [5.452, 2.378, 11.866], [10.309, 6.9, 11.741], [8.545, 7.534, 8.216], [7.624, 5.941, 20.771], [0.204, 9.84, 17.207], [2.372, 7.06, 21.068], [2.487, 7.209, 19.002], [5.502, 3.354, 14.862], [9.374, 1.808, 21.069], [5.38, 5.98, 14.8], [7.622, 8.467, 20.579], [7.33, 2.536, 16.504], [4.122, 4.476, 22.168], [4.114, 3.22, 20.584], [5.872, 8.432, 22.53], [2.372, 1.811, 21.069], [9.389, 1.933, 18.872], [5.874, 7.058, 21.062], [4.121, 9.725, 22.166], [2.375, 5.626, 22.597], [6.186, 0.951, 15.141], [9.29, 7.779, 18.885], [0.619, 8.466, 20.581], [4.153, 8.508, 18.402], [0.689, 8.263, 18.396], [2.31, 0.672, 17.151], [5.875, 5.624, 22.591], [0.62, 3.217, 20.586], [5.949, 2.215, 18.804], [9.516, 0.816, 16.857], [5.873, 1.809, 21.067], [9.373, 3.181, 22.539], [2.37, 8.433, 22.537], [5.872, 0.373, 22.594], [2.373, 0.375, 22.595], [4.122, 0.694, 20.775], [7.622, 3.217, 20.583], [4.059, 1.78, 17.102], [5.821, 0.696, 17.181], [6.124, 6.179, 16.705], [0.611, 3.202, 18.517], [4.034, 3.215, 18.49], [5.847, 7.333, 18.983], [2.248, 4.381, 18.597], [0.622, 9.722, 22.166], [7.623, 9.721, 22.164], [9.373, 0.371, 22.596], [2.868, 6.373, 13.583], [7.868, 5.756, 15.562], [4.119, 7.177, 16.917], [7.439, 8.656, 18.461], [6.961, 7.959, 16.755], [7.623, 0.692, 20.777], [3.855, 4.792, 14.457], [7.771, 3.395, 18.406], [9.372, 8.43, 22.534], [2.654, 5.864, 17.312], [2.354, 1.912, 18.968], [7.624, 4.475, 22.164], [0.744, 1.964, 16.963], [9.371, 5.624, 22.593], [5.643, 9.881, 18.648], [0.623, 4.473, 22.17], [0.779, 6.687, 17.22], [5.871, 3.184, 22.535], [2.459, 0.436, 15.184], [0.623, 0.69, 20.776], [0.624, 5.939, 20.777], [2.371, 3.184, 22.541], [9.374, 7.058, 21.064], [4.114, 8.469, 20.581], [4.52, 4.72, 17.363], [4.121, 5.943, 20.776], [4.204, 9.743, 16.479], [9.611, 4.258, 17.778], [1.696, 7.28, 13.869], [0.592, 6.69, 14.663], [9.453, 1.036, 14.939], [6.999, 5.043, 18.125], [7.716, 2.655, 13.95], [6.648, 2.406, 15.031], [7.803, 10.493, 17.528], [2.405, 9.617, 18.396], [9.925, 5.382, 15.818], [6.836, 8.242, 13.458], [2.354, 4.739, 15.72], [7.298, 6.254, 13.598]]}, "run_times": ["melt and quench of 2 cells with the learned potential PET-MAD, 64 runs (156 atoms): 1,892 to 5,159 s each on 4 vCPUs (AMD EPYC, Intel Xeon).", "r²SCAN relaxation in VASP, 128 runs (156 atoms): 728 to 9,802 s each on 16 vCPUs (AMD EPYC, Intel Xeon).", "HSE06 single point in VASP, 4 runs (156 atoms): 1,035 to 1,265 s each on 16 vCPUs (AMD EPYC, Intel Xeon)."]}